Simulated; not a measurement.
{"material": "Fm-3m ThSe(100) on P2₁/m Ir₄Si₅(001)", "family": "joints between two conductors", "design": {"substrate": "Ir4Si5", "film": "ThSe", "fit": 1}, "method": "One abrupt interface between two stoichiometric slabs in vacuum, at 0 K, with the film strained to the substrate. Indices are on the axes of each space group's standard setting. Each crystal was relaxed beforehand in r²SCAN+rVV10 in VASP. The learned potential PET-MAD ranked its faces and endings, and with D3 chose the arrangement, and but for magnetic metals and some other magnets set the film's thinning and inner displacements and each slab's far face, which DFT holds as they are. r²SCAN+rVV10 in our DFT code (PAW, 480 eV, dipole correction) relaxed up to 6 Å on each side of the interface, and the same atoms of each slab alone, for up to three pairs of endings. The values are those of the pair with the highest work of separation less the cost of its two cuts, which is the potential's less what the bare slabs gain in DFT.", "check_against_measurements": {"summary": "The works were compared with published values for 30 pairs. The 6 pairs of solid elements, whose values rest on estimated surface energies, were 0.27 J/m² off (root mean square), but the 24 of a metal on a carbide, nitride or boride, mostly measured as liquid drops and then raised by 28% (the median by which the solid metals' calculated surface energies exceed their liquids' measured surface tensions), were 1.3 J/m² too high on average, and their differences hardly beat predicting none (1.15 against 1.26 J/m²). The work functions of 41 faces, nearly all of elements, were 0.31 eV off, and 0.11 eV too low on average. Works between other compounds, and the distance, are unchecked. About a fifth of the library was added after this comparison: most of its magnets, ordered alloys and semimetals, every crystal of over 24 atoms, and those with Pr, Nd or a noble gas.", "properties": {"work of separation": {"bar": "missed, with an error in a change of 1.18 J/m², against a bar of 0.45 and 1.44 for predicting no change", "least_change_taken_as_resolved": "1.45 J/m²"}, "contact potential": {"bar": "missed, with an error in a change of 0.41 eV, against a bar of 0.30 and 0.82 for predicting no change", "least_change_taken_as_resolved": "0.45 eV"}}}, "warnings": ["Nothing tests how far the two crystals would react in time, or whether this interface could be grown. Other faces, endings or oxygen contents can give very different values."], "caution": "Some of these results are doubtful; see the notes after them.", "substrate": {"formula": "Ir4Si5", "space_group": "P2_1/m", "lattice_lengths_A": [5.893, 3.611, 12.346], "face": "(001)", "cells_in_the_ending": 1, "outer_planes_before_relaxing": "Si, Ir at 0.3 Å, Ir at 1.5 Å, Si at 1.9 Å", "on_the_relaxed_bare_face": "each element's outermost atom lies at a depth of 0.0 Å for Si and 0.5 Å for Ir", "bare_work_function_eV": 4.76}, "film": {"formula": "ThSe", "space_group": "Fm-3m", "lattice_lengths_A": [5.926, 5.926, 5.926], "face": "(100)", "cells_in_the_ending": 1, "outer_planes_before_relaxing": "ThSe, ThSe at 3.0 Å", "on_the_relaxed_bare_face": "each element's outermost atom lies at a depth of 0.0 Å for Se and 0.6 Å for Th", "note": "The lattice lengths are the unstrained crystal's, and the bare levels the strained film's.", "bare_work_function_eV": 2.72}, "fit": "6 cells of ThSe(100) on 5 of Ir₄Si₅(001), with [001] along [100], in 106.4 Å² and 138 atoms; the film is strained by +1.6% and −0.6% in the plane and +0.0% along its normal", "values": {"work_of_separation_J_per_m2": 2.0, "shortest_distance_across_A": 2.83, "contact_potential_eV": -2.04}, "standard_errors": {"work_of_separation_J_per_m2": 0.05, "contact_potential_eV": 0.21, "shortest_distance_across_A": 0.09}, "definitions": {"work_of_separation_J_per_m2": "The energy to part the interface into two relaxed slabs, with the film still strained.", "shortest_distance_across_A": "The shortest distance between an atom of the substrate and one of the film.", "contact_potential_eV": "The film's work function less the substrate's, on the bare faces that join.", "standard_errors": "Rough allowances for tied endings, a field in a slab, charge in r²SCAN's bands or a semimetal's gap on the k-mesh. They aren't statistical, and leave out the method's own error."}, "search": ["the learned potential PET-MAD, with D3's dispersion, relaxed 30 placings of 3 pairs of endings, and has a work of separation of 1.98 J/m² for this one", "Ir₄Si₅ ends, before relaxing and in one cell of its face, in Si, Ir at 0.3 Å, Ir at 1.5 Å, Si at 1.9 Å", "ThSe ends, before relaxing and in one cell of its face, in ThSe, ThSe at 3.0 Å"], "other_endings": ["in the same DFT with Ir₄Si₅ ending in Si, Si at 1.0 Å, Ir₂ at 1.6 Å, Si at 2.7 Å, which ranks 0.05 J/m² behind: contact potential −1.63 eV and work of separation 1.95 J/m², with a bare work function of 4.34 eV for Ir₄Si₅ and Th–Si nearest across (its joined cell's furthest atom, of Th, moved 1.23 Å; less sure, for a rearranged joined cell)", "in the same DFT with Ir₄Si₅ ending in Ir, Si at 0.3 Å, Si at 1.1 Å, Si at 2.1 Å, which ranks 0.05 J/m² behind: contact potential −2.41 eV and work of separation 2.10 J/m², with a bare work function of 5.13 eV for Ir₄Si₅ and Se–Ir nearest across (its joined cell's furthest atom, of Th, moved 1.44 Å; less sure, for a rearranged joined cell)", "another pair of endings ties with the first, in this ranking or in the potential's alone, so its values could have come first"], "bonding": "shortest distance across 2.83 Å (Th–Ir, the film's atom first); contacts within 1.17 times their covalent radii and 0.7 Å of both atoms' shortest: Th–Ir 11.3 per nm² at 2.83–3.38 Å, Th–Si 11.3 per nm² at 2.87–3.44 Å", "structure": {"cell_A": [[0.0, 5.893, 0.0], [-18.057, 0.0, 0.0], [0.0, 0.0, 38.4]], "symbols": "Si Si Ir Ir Si Si Ir Ir Si Si Ir Ir Si Si Si Ir Ir Si Si Si Ir Ir Si Si Ir Ir Si Si Ir Ir Si Si Si Ir Ir Si Si Si Ir Ir Si Si Ir Ir Si Si Ir Ir Si Si Si Ir Ir Si Si Si Ir Ir Si Si Ir Ir Si Si Ir Ir Si Si Si Ir Ir Si Si Si Ir Ir Si Si Ir Ir Si Si Ir Ir Si Si Si Ir Ir Si Th Se Th Se Th Se Th Se Th Se Th Se Th Se Th Se Th Se Th Se Th Se Th Se Th Se Th Se Th Se Th Se Th Se Th Se Th Se Th Se Th Se Th Se Th Se Th Se", "substrate_atoms": 90, "positions_from_the_learned_potential_A": [[-13.54, 4.24, 7.54], [-11.74, 1.4, 8.42], [-13.55, 0.12, 9.07], [-11.74, 3.68, 9.01], [-13.54, 2.4, 10.1], [-11.74, 5.31, 10.88], [-13.54, 0.7, 11.81], [-11.74, 3.05, 11.79], [-13.54, 4.34, 12.7], [-11.74, 1.32, 13.46], [-13.53, 0.03, 14.55], [-11.72, 3.58, 14.59], [-13.55, 2.29, 15.14], [-11.73, 5.47, 16.14], [-11.74, 2.75, 16.91], [-13.61, 1.28, 17.29], [-11.51, 4.74, 18.31], [-13.53, 3.51, 18.73], [-9.93, 4.24, 7.54], [-8.13, 1.4, 8.42], [-9.93, 0.12, 9.07], [-8.13, 3.68, 9.01], [-9.93, 2.4, 10.1], [-8.13, 5.31, 10.88], [-9.93, 0.7, 11.81], [-8.13, 3.05, 11.79], [-9.93, 4.34, 12.7], [-8.13, 1.32, 13.46], [-9.93, 0.01, 14.54], [-8.14, 3.58, 14.58], [-9.92, 2.25, 15.17], [-8.14, 5.44, 16.16], [-8.1, 2.8, 16.93], [-9.91, 1.17, 17.29], [-8.28, 4.75, 18.45], [-9.91, 3.03, 18.74], [-6.32, 4.24, 7.54], [-4.52, 1.4, 8.42], [-6.32, 0.12, 9.07], [-4.51, 3.68, 9.01], [-6.32, 2.4, 10.1], [-4.51, 5.31, 10.88], [-6.32, 0.7, 11.81], [-4.51, 3.05, 11.79], [-6.32, 4.34, 12.7], [-4.51, 1.32, 13.46], [-6.33, 0.01, 14.54], [-4.52, 3.59, 14.58], [-6.33, 2.28, 15.12], [-4.51, 5.45, 16.16], [-4.55, 2.81, 16.93], [-6.32, 1.18, 17.24], [-4.36, 4.75, 18.44], [-6.32, 3.45, 18.81], [-2.71, 4.24, 7.54], [-0.9, 1.4, 8.42], [-2.71, 0.12, 9.07], [-0.9, 3.68, 9.01], [-2.71, 2.4, 10.1], [-0.9, 5.31, 10.88], [-2.71, 0.7, 11.81], [-0.9, 3.05, 11.79], [-2.71, 4.34, 12.7], [-0.9, 1.32, 13.46], [-2.72, 0.01, 14.53], [-0.93, 3.58, 14.59], [-2.73, 2.25, 15.16], [-0.92, 5.46, 16.14], [-0.91, 2.72, 16.9], [-2.73, 1.16, 17.28], [-1.11, 4.7, 18.3], [-2.74, 3.02, 18.73], [-17.16, 4.24, 7.54], [-15.35, 1.4, 8.42], [-17.16, 0.12, 9.07], [-15.35, 3.68, 9.01], [-17.15, 2.4, 10.1], [-15.35, 5.31, 10.88], [-17.16, 0.7, 11.81], [-15.35, 3.05, 11.79], [-17.15, 4.34, 12.7], [-15.35, 1.32, 13.46], [-17.18, 0.02, 14.55], [-15.35, 3.61, 14.6], [-17.15, 2.29, 15.14], [-15.35, 5.54, 16.12], [-15.35, 2.92, 16.95], [-17.08, 1.27, 17.29], [-15.4, 4.88, 18.43], [-17.19, 3.41, 18.74], [-3.3, 1.32, 30.26], [-3.3, 4.27, 30.86], [-3.3, 4.32, 27.77], [-3.3, 1.38, 27.42], [-3.18, 1.19, 24.55], [-3.44, 4.14, 24.51], [-3.39, 4.17, 21.26], [-3.4, 1.2, 21.59], [-9.32, 1.32, 30.26], [-9.32, 4.27, 30.86], [-9.32, 4.32, 27.77], [-9.32, 1.38, 27.42], [-9.19, 1.47, 24.54], [-9.45, 4.41, 24.51], [-9.34, 4.27, 21.24], [-9.23, 1.3, 21.58], [-6.31, 4.27, 30.26], [-6.31, 1.32, 30.86], [-6.31, 1.38, 27.77], [-6.31, 4.32, 27.42], [-6.47, 4.05, 24.62], [-6.21, 1.12, 24.59], [-6.35, 0.7, 20.09], [-6.36, 4.06, 21.78], [-15.34, 1.32, 30.26], [-15.34, 4.27, 30.86], [-15.34, 4.32, 27.77], [-15.34, 1.38, 27.42], [-15.21, 1.29, 24.5], [-15.47, 4.25, 24.43], [-15.37, 4.12, 21.19], [-15.3, 1.21, 21.49], [-12.33, 4.27, 30.26], [-12.33, 1.32, 30.86], [-12.33, 1.38, 27.77], [-12.33, 4.32, 27.42], [-12.46, 4.51, 24.58], [-12.23, 1.55, 24.57], [-12.09, 1.25, 19.95], [-12.39, 4.46, 21.68], [-0.29, 4.27, 30.26], [-0.29, 1.32, 30.86], [-0.29, 1.38, 27.77], [-0.29, 4.32, 27.42], [-0.46, 4.4, 24.57], [-0.19, 1.44, 24.57], [-0.63, 1.19, 19.94], [-0.32, 4.43, 21.68]], "relaxed_positions_A": [[-13.54, 4.24, 7.54], [-11.74, 1.4, 8.42], [-13.55, 0.12, 9.07], [-11.74, 3.68, 9.01], [-13.54, 2.4, 10.1], [-11.74, 5.31, 10.88], [-13.54, 0.7, 11.81], [-11.74, 3.05, 11.79], [-13.54, 4.34, 12.7], [-11.74, 1.32, 13.46], [-13.53, 0.02, 14.55], [-11.73, 3.56, 14.6], [-13.55, 2.27, 15.16], [-11.74, 5.46, 16.13], [-11.74, 2.76, 16.91], [-13.58, 1.24, 17.3], [-11.55, 4.72, 18.3], [-13.55, 3.47, 18.7], [-9.93, 4.24, 7.54], [-8.13, 1.4, 8.42], [-9.93, 0.12, 9.07], [-8.13, 3.68, 9.01], [-9.93, 2.4, 10.1], [-8.13, 5.31, 10.88], [-9.93, 0.7, 11.81], [-8.13, 3.05, 11.79], [-9.93, 4.34, 12.7], [-8.13, 1.32, 13.46], [-9.92, -0.0, 14.55], [-8.13, 3.57, 14.6], [-9.92, 2.24, 15.18], [-8.14, 5.43, 16.2], [-8.12, 2.77, 16.94], [-9.96, 1.15, 17.3], [-8.28, 4.68, 18.46], [-9.94, 3.04, 18.74], [-6.32, 4.24, 7.54], [-4.52, 1.4, 8.42], [-6.32, 0.12, 9.07], [-4.51, 3.68, 9.01], [-6.32, 2.4, 10.1], [-4.51, 5.31, 10.88], [-6.32, 0.7, 11.81], [-4.51, 3.05, 11.79], [-6.32, 4.34, 12.7], [-4.51, 1.32, 13.46], [-6.32, 0.01, 14.55], [-4.51, 3.57, 14.6], [-6.32, 2.26, 15.14], [-4.51, 5.43, 16.18], [-4.52, 2.79, 16.93], [-6.31, 1.17, 17.27], [-4.38, 4.7, 18.45], [-6.32, 3.42, 18.76], [-2.71, 4.24, 7.54], [-0.9, 1.4, 8.42], [-2.71, 0.12, 9.07], [-0.9, 3.68, 9.01], [-2.71, 2.4, 10.1], [-0.9, 5.31, 10.88], [-2.71, 0.7, 11.81], [-0.9, 3.05, 11.79], [-2.71, 4.34, 12.7], [-0.9, 1.32, 13.46], [-2.72, -0.0, 14.55], [-0.91, 3.56, 14.6], [-2.72, 2.24, 15.18], [-0.91, 5.45, 16.14], [-0.89, 2.73, 16.9], [-2.69, 1.16, 17.3], [-1.03, 4.69, 18.31], [-2.7, 3.07, 18.72], [-17.16, 4.24, 7.54], [-15.35, 1.4, 8.42], [-17.16, 0.12, 9.07], [-15.35, 3.68, 9.01], [-17.15, 2.4, 10.1], [-15.35, 5.31, 10.88], [-17.16, 0.7, 11.81], [-15.35, 3.05, 11.79], [-17.15, 4.34, 12.7], [-15.35, 1.32, 13.46], [-17.17, 0.01, 14.55], [-15.35, 3.6, 14.61], [-17.14, 2.26, 15.16], [-15.34, 5.53, 16.1], [-15.35, 2.84, 16.95], [-17.1, 1.21, 17.29], [-15.42, 4.8, 18.36], [-17.15, 3.33, 18.71], [-3.31, 1.27, 30.19], [-3.32, 4.21, 30.79], [-3.32, 4.27, 27.7], [-3.32, 1.32, 27.35], [-3.32, 1.33, 24.44], [-3.32, 4.28, 24.53], [-3.36, 4.16, 21.35], [-3.52, 1.2, 21.51], [-9.33, 1.27, 30.19], [-9.34, 4.21, 30.79], [-9.34, 4.27, 27.7], [-9.34, 1.32, 27.35], [-9.34, 1.33, 24.45], [-9.32, 4.28, 24.54], [-9.34, 4.19, 21.36], [-9.18, 1.22, 21.52], [-6.32, 4.21, 30.19], [-6.33, 1.27, 30.79], [-6.33, 1.32, 27.7], [-6.33, 4.27, 27.35], [-6.32, 4.25, 24.54], [-6.33, 1.31, 24.57], [-6.35, 0.71, 20.07], [-6.35, 4.03, 21.74], [-15.35, 1.27, 30.19], [-15.36, 4.21, 30.79], [-15.35, 4.27, 27.7], [-15.36, 1.32, 27.35], [-15.36, 1.34, 24.37], [-15.35, 4.3, 24.48], [-15.36, 4.1, 21.27], [-15.31, 1.19, 21.38], [-12.34, 4.21, 30.19], [-12.35, 1.27, 30.79], [-12.35, 1.32, 27.7], [-12.35, 4.27, 27.35], [-12.33, 4.29, 24.46], [-12.35, 1.34, 24.52], [-12.07, 1.31, 19.94], [-12.34, 4.49, 21.57], [-0.31, 4.21, 30.19], [-0.31, 1.27, 30.79], [-0.31, 1.32, 27.7], [-0.31, 4.27, 27.35], [-0.31, 4.29, 24.46], [-0.31, 1.34, 24.51], [-0.67, 1.26, 19.93], [-0.34, 4.47, 21.58]], "largest_force_eV_per_A": 0.046}, "notes_on_the_results": {"warnings": ["The joined cell has rearranged, moving an atom of Th in ThSe by 1.6 Å, and another search could end elsewhere."]}, "run_times": ["structure search with the learned potential PET-MAD and D3 (138 atoms): 439 s on 16 vCPUs (AMD EPYC).", "r²SCAN+rVV10 relaxation of a slab in our DFT code, 7 runs (48 to 138 atoms): 53 to 1,936 s each on 16 vCPUs (AMD EPYC, Intel Xeon).", "r²SCAN+rVV10 single point of a slab in our DFT code, 7 runs (48 to 138 atoms): 25 to 289 s each on 16 vCPUs (AMD EPYC, Intel Xeon)."]}